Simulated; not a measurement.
{"formula": "Zr2Ti3Co2", "space_group": "C2/m", "property": "magnetic ground state among collinear orders", "method": {"name": "r²SCAN", "program": "dft", "known_error": "On metals of V to Ni other than oxides and halides in our tests, it told rightly whether a magnet has a net moment or is an antiferromagnet in 82 of 96, made strong magnets' net moments 14% too large on average, and gave moments to 13 of 22 that have no magnetic order. Its competing phases and elements may have used any of our builds. Put on one zero, their energies agreed within 0.13 meV per atom in nine of ten, but about one magnetic run in fifty ended in another state."}, "notes": ["r²SCAN puts the magnetic metals Cr, Fe and Co too low in energy beside many of their compounds, so one that has been made can seem unstable, most of all where that element is among its competing phases."], "caution": "Some of these results are doubtful; see the notes after them.", "structure": {"cell": {"a": 10.333, "b": 3.827, "c": 6.74, "beta": 118.8}, "sites": [["Zr", "4i", 0.3576, 0, 0.2086], ["Ti", "2a", 0, 0, 0], ["Ti", "4i", 0.129, 0, 0.4515], ["Co", "4i", 0.3587, 0, 0.7849]], "relaxed_in": "r²SCAN", "starting_structure": "a calculated one from the Alexandria database"}, "values": {"magnetic_order": "none", "kind_of_order_is_decided_in_this_method": true, "net_moment_μB_per_formula_unit": 0.0}, "ground_state": {"method": "r²SCAN", "program": "dft", "energy_above_hull_meV_per_atom": 106}, "notes_on_the_results": {"notes": ["Started from a learned potential's guess instead, DFT relaxes the crystal into another form, with space group C2/m and 16.75 Å³ per atom, which is 46 meV per atom lower, and which the energy above the hull doesn't count.", "No lower state came from starting with parallel or opposed spins."]}}